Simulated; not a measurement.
{"formula": "KP2HS6", "space_group": "C2/c", "property": "band gap", "method": {"name": "HSE06, without phonons or spin–orbit coupling, but for the values that name the coupling", "program": "dft", "known_error": "In our tests on 150 semiconductors to which it gave 1 to 4 eV, HSE06 missed the measured gap by 0.3 eV on average, and was up to about 1 eV too narrow in ionic ones."}, "notes": ["HSE06's band edges were sought on its k-mesh, at points where the ground state's bands lie at or near their edges, and where its own levels pointed to a narrower gap. So a place that symmetry doesn't fix is usually taken from those bands, and is only rough.", "Coordinates of k are in the reciprocal axes of the conventional cell."], "caution": "The crystal's structure or ground state is in some doubt; see the notes after the results.", "values": {"band_gap_eV": 3.24, "gap_type": "indirect", "valence_top_at": "Γ", "conduction_bottom_at": "near k = (0.12, 0, −0.39)", "least_direct_gap_eV": 3.34, "least_direct_gap_at": "near k = (0.22, 0, −0.39)", "band_gap_with_spin_orbit_eV": 3.24}, "structure": {"cell": {"a": 12.931, "b": 14.814, "c": 5.592, "beta": 112.31}, "sites": [["K", "4e", 0, 0.1233, 0.25], ["P", "8f", 0.2065, 0.431, 0.9606], ["H", "4e", 0, 0.6646, 0.25], ["S", "8f", 0.1224, 0.3197, 0.9863], ["S", "8f", 0.1312, 0.0793, 0.8618], ["S", "8f", 0.1422, 0.4462, 0.5524]], "relaxed_in": "r²SCAN+rVV10", "starting_structure": "a calculated one from the Alexandria database"}, "ground_state": {"method": "r²SCAN+rVV10", "program": "dft", "energy_above_hull_meV_per_atom": 52, "band_gap_eV": 2.54, "magnetic_order": "none"}, "notes_on_the_results": {"notes": ["Spin–orbit coupling doesn't change the gap in r²SCAN on this structure, and so is taken not to change HSE06's.", "The remaining notes are on the crystal's structure and ground state.", "The crystal's strongest bonds, judged by their lengths, formed layers before its relaxation, and now form a three-dimensional network."]}, "run_times": {"this_property": ["HSE06 single point with band energies (20 atoms, 24 k-points, bands at 5 k-points): 18 s on 32 vCPUs (Intel Xeon).", "r²SCAN single point (20 atoms, 24 k-points): 10 s on 4 vCPUs (Intel Xeon).", "r²SCAN single point (20 atoms, 90 k-points): 10 s on 16 vCPUs (Intel Xeon).", "r²SCAN single point with band energies, 2 runs (20 atoms, 24 k-points): 10 s (bands at 57 k-points) and 11 s (bands at 21 k-points) on 16 vCPUs (Intel Xeon).", "r²SCAN single point with band energies (20 atoms, 24 k-points, bands at 10 k-points): 12 s on 4 vCPUs (Intel Xeon).", "r²SCAN+SOC single point with band energies (20 atoms, 24 k-points, with a search for the band edges over many further k-points): 23 s on 16 vCPUs (Intel Xeon).", "Together these used 25 vCPU-minutes.", "Of these, the runs added for a study of the band edges with spin–orbit coupling (methods run: r²SCAN, r²SCAN+SOC) used 16 vCPU-minutes.", "A calculation may also rest on runs that weren't added for it."]}}